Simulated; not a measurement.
{"formula": "TiSi", "space_group": "Pnma", "property": "relaxed structure and ground state", "method": {"name": "PBEsol", "program": "VASP 6.6.1", "in_general": "The crystal is relaxed with density functional theory in VASP, a plane-wave PAW code, using PBEsol, a GGA functional, with spin. DFT starts from a learned potential's guess (PET-MAD or PET-OMat) where that lies near the starting structure, and from the starting structure too where the guess goes far. A few collinear magnetic orders are tried wherever a moment survives, and the relaxation keeps the starting symmetry unless such an order lowers it. All this is at 0 K, for perfectly ordered crystals, without zero-point energy, spin–orbit coupling, a Hubbard U or long-range dispersion forces. VASP gives the energies, forces and stresses, and our own optimiser moves the atoms and the cell, with the stress corrected for the finite cutoff."}, "values": {"volume_Å3_per_atom": 14.51, "density_g_per_cm3": 4.35, "formation_energy_eV_per_atom": -0.847, "band_gap_eV": 0.0, "magnetic_order": "none"}, "structure": {"cell": {"a": 6.458, "b": 3.619, "c": 4.967}, "sites": [["Ti", "4c", 0.176, 0.25, 0.1291], ["Si", "4c", 0.0441, 0.25, 0.6466]], "relaxed_in": "PBEsol", "starting_structure": "a calculated one from the Materials Project", "before_relaxation": {"space_group": "Pnma", "cell": {"a": 6.512, "b": 3.632, "c": 4.993}, "sites": [["Ti", "4c", 0.1757, 0.25, 0.1282], ["Si", "4c", 0.0439, 0.25, 0.6446]]}}, "notes_on_the_results": {"notes": ["Relaxed TiSi: space group Pnma, 8 atoms in the primitive cell, 14.51 Å³ per atom, 4.35 g/cm³", "Neighbours: Ti has 7 Si at 2.54 to 2.74 Å and 8 Ti (2 at 3.18, 4 at 3.22 and 2 at 3.44 Å). Si has 2 Si at 2.39 Å and 7 Ti at 2.54 to 2.74 Å.", "Formation energy: −0.847 eV per atom, from ω-Ti (space group P6/mmm; PBEsol puts this form 14 meV per atom lower than hcp Ti) and Si (space group Fd-3m).", "Magnetism: no moments. No lower state came from starting with parallel spins.", "Band gap (PBEsol): none, as the valence and conduction bands overlap, by at least 0.43 eV. The density of states at the Fermi level, averaged over about 0.1 eV, is 0.26 per eV per atom."]}, "run_times": {"this_calculation": ["VASP, PBEsol single point, 4 runs (8 atoms): from 17 s (200 k-points, light settings) to 35 s (384 k-points) on 16 vCPUs, summing to 1.8 min.", "The learned potential PET-OMat, finite-difference Hessian to precondition DFT's relaxation (8 atoms): 8 s on 4 vCPUs (Intel Xeon).", "VASP, PBEsol relaxation (8 atoms, 168 k-points, 4 steps): 67 s on 16 vCPUs (Intel Xeon).", "VASP, PBEsol single point with band energies (8 atoms, 384 k-points, bands at 883 k-points): 4.0 min on 16 vCPUs (Intel Xeon).", "Together these used 1.8 vCPU-hours."]}}